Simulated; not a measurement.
{"property": "XPS core-level shifts at a defect", "host": "β-Ga₂O₃", "formula": "Ga2O3", "space_group": "C2/m", "defect": "Be on a site of Ga next to S on a site of O", "symbol": "Be_Ga–S_O(+1)", "charge": 1, "series": ["Core-level shifts of Be in β-Ga₂O₃", "Core-level shifts of S in β-Ga₂O₃", "Core-level shifts of the host's atoms around a guest on a site of Ga next to S on a site of O in β-Ga₂O₃"], "method": "Every value is calculated by DFT, and not measured, in the plane-wave PAW program VASP 6.6.1. The cell has 170 sites, on a lattice from r²SCAN in our DFT code, with one mean-value k-point, a cutoff of 410 eV, a finer grid for the density than usual and the PAW files Be_GW, Ga_d_GW, O and S_GW. The start is the lowest state of this charge in an earlier search of many sites, shapes and spins, in r²SCAN and HSE06. Its relaxation is in the meta-GGA r²SCAN, as a closed shell. That state's bonds, charges and core levels are used to choose at most three atoms, within 5.5 Å of the defect. On that structure, r²SCAN, the screened hybrid HSE06 and the GGA PBEsol give each one's binding energy as the difference of two total energies (ΔSCF), without and with a whole core hole. Its electron leaves the cell, the valence electrons relax, and the atoms and the other core electrons are held. The hole has no spin, and there is no spin–orbit coupling. Such an energy holds a constant of the PAW file, so only its shift is given, from a reference in the same supercell. Our own code aligns each cell with the perfect one by its far atoms' core levels, and takes out the potential of a charged defect's images, as Kumagai and Oba's point charges (Phys. Rev. B 89, 195205) in the crystal's calculated static permittivity. Bader charges are from critic2, with the smooth valence density summed in the whole density's basins, so they can differ from all-electron ones. The warm-ups start from neutral atoms' density, which in a charged cell draws a harmless warning from VASP's mixer (BRMIX).", "definitions": "A positive shift is to a higher binding energy. It's that between two peaks of one sample, with one Fermi level, in the limit of few defects. A defect that moves the Fermi level also moves all the peaks together, which isn't counted. A charged defect's own potential is counted, with no screening by free carriers or by a nearby defect of the other sign. The initial-state part is from the Kohn–Sham core level in the ground state, and the screening part is the rest, which is negative where the electrons screen the hole better than at the reference. The final state is the one that an SCF with a closed shell reached, and there are no satellites, widths or intensities. Few atoms lie beside a dilute defect, so a shift doesn't show that its peak could be seen. A small v is a vacancy.", "lab_check": "This method missed its lab check, whose mark was a mean miss of 25%. On 36 shifts of a host's atom with one or two known bonds changed, r²SCAN's mean miss was 0.63 eV, or 56% of the measured shifts' mean size (59% in HSE06 and 52% in PBEsol). Of the 34 that were measured at 0.3 eV or more, it gave 33 the right sign and 1 almost no shift, but it gave the smaller shift of Si–H in silicon the wrong sign. All are lines of O, C, Si, Ge or As, so no metal's line was checked, and none was measured at a lone defect in a bulk crystal. They are of the same bond at a surface, at an interface or in a film, where its strain, screening and charge differ. Our shift was too large in 13 of the 14 where our defect was charged (mostly O–H), and too small in 15 of the 22 where it was neutral. On 6 shifts between two forms of a guest, mostly in heavily doped or implanted samples, r²SCAN's mean miss was 2.55 eV (89%), with every sign right. Most of that miss is from two shifts in SiO₂ between forms of opposite charge, which it made about 2.5 times too large.", "known_error": "In our tests in r²SCAN, a cell about twice as large moved 35 shifts at 16 charged defects by a mean 0.02 eV (1.5% of their mean size) and at most 0.08, and 12 shifts at 6 neutral ones by a mean 0.04 eV (6%) and at most 0.15, at a deep defect in silicon. A cutoff of 600 eV with harder PAW files for the light elements moved 20 shifts by a mean 0.01 eV (0.7%). Like atoms' core levels in the perfect cells differ by up to 0.04 eV, and mostly by under 0.01, so a shift of under 0.1 eV means little. Searching 61 defects again, with three times the random moves, found a lower state at 7 of their 183 stable charges (4%).", "notes": ["For Be 1s, r²SCAN's initial-state shifts are rough, and so are its screening parts. The whole shifts aren't affected.", "In our tests on a few gas molecules, the frozen core of this PAW file for S made S 2p shifts about 6% larger than all-electron ΔSCF's in PySCF."], "lines": [{"line": "Be 1s", "atom": "Be1", "which": "the defect's own Be", "neighbours_in_r²SCAN": "3 O at 1.60 to 1.65 Å and 1 S at 2.14 Å", "Bader_charge_in_r²SCAN_e": 1.73, "against": "the line of Be_Ga(-1) in the same crystal", "shift_eV": {"r²SCAN": 0.46, "HSE06": 0.48, "PBEsol": 0.45}, "agreement_between_methods": "The three methods agree on the sign. They span 0.03 eV, or 6% of their mean size.", "parts_in_r²SCAN_eV": {"initial_state": 0.68, "screening": -0.22}, "alignment_and_images_included_in_r²SCAN_eV": 0.66, "reference_sites_in_r²SCAN": [{"neighbours": "4 O at 1.65 to 1.83 Å", "Bader_charge_e": 1.74}]}, {"line": "S 2p", "atom": "S2", "which": "the defect's own S", "neighbours_in_r²SCAN": "1 O at 1.71 Å, 1 Be at 2.14 Å and 2 Ga at 2.34 to 2.61 Å", "Bader_charge_in_r²SCAN_e": -0.14, "against": "the line of S_O(0) in the same crystal", "shift_eV": {"r²SCAN": 2.19, "HSE06": 2.3, "PBEsol": 2.04}, "agreement_between_methods": "The three methods agree on the sign. They span 0.26 eV, or 12% of their mean size.", "parts_in_r²SCAN_eV": {"initial_state": 2.05, "screening": 0.14}, "alignment_and_images_included_in_r²SCAN_eV": 0.22, "reference_sites_in_r²SCAN": [{"neighbours": "3 Ga at 2.18 to 2.28 Å", "Bader_charge_e": -0.97}]}, {"line": "O 1s", "atom": "O6", "which": "the O whose bonds the defect changes most, or one of several such, which is on or near a site of its own, 1.7 Å from the nearest part of the defect", "neighbours_in_r²SCAN": "1 S at 1.71 Å and 2 Ga at 1.93 to 2.12 Å", "Bader_charge_in_r²SCAN_e": -1.17, "against": "the line of O on the same kind of site in the perfect crystal", "shift_eV": {"r²SCAN": 2.04, "HSE06": 2.09, "PBEsol": 1.88}, "shift_from_the_mean_line_of_all_its_sites_eV": {"r²SCAN": 1.81, "HSE06": 1.86, "PBEsol": 1.66}, "agreement_between_methods": "The three methods agree on the sign. They span 0.21 eV, or 10% of their mean size.", "parts_in_r²SCAN_eV": {"initial_state": 2.29, "screening": -0.25}, "alignment_and_images_included_in_r²SCAN_eV": 0.29, "reference_sites_in_r²SCAN": [{"share": 0.33, "neighbours": "4 Ga at 1.87 to 2.08 Å", "Bader_charge_e": -1.31, "shift_from_the_mean_eV": 0.1}, {"share": 0.33, "neighbours": "3 Ga at 1.84 to 1.94 Å", "Bader_charge_e": -1.3, "shift_from_the_mean_eV": 0.12}, {"is_this_atom's": true, "share": 0.33, "neighbours": "3 Ga at 1.84 to 1.94 Å", "Bader_charge_e": -1.3, "shift_from_the_mean_eV": -0.22}]}], "structure_in_r²SCAN": {"shape": "One Be lies 0.50 Å from a 4-fold site of Ga, with 3 O at 1.60 to 1.65 Å and 1 S at 2.14 Å. One S lies 0.62 Å from a 3-fold site of O, with 1 O at 1.71 Å, 1 Be at 2.14 Å and 2 Ga at 2.34 to 2.61 Å. Those two atoms are 2.14 Å apart. Of the host's other atoms, these have drawn apart: Ga–O from 1.94 to 2.97 Å. The site of Ga that holds Be is of kind 1 of 2, which has 4 O at 1.84 to 1.87 Å in the perfect crystal. The site of O that holds S is of kind 3 of 3, which has 3 Ga at 1.84 to 1.94 Å in the perfect crystal.", "largest_force_eV_per_Å": 0.02, "triplet_above_the_closed_shell_at_this_structure_and_k_point_eV": 2.41, "nearest_and_most_shifted_atoms": {"columns": "atom, x, y and z (Å from the defect's middle), Bader charge (e), and initial-state shift (eV; Be 1s, Ga 2p, O 1s and S 2p) from its own site in the perfect crystal, or for one of the defect's own atoms from its reference", "rows": ["Be1 0.518 0.088 0.932 +1.73 +0.68", "S2 -0.517 -0.088 -0.932 -0.14 +2.05", "O3 1.323 1.462 0.791 -1.41 -0.21", "O4 1.355 -1.285 0.881 -1.41 -0.29", "O5 -0.869 0.132 1.829 -1.42 -0.09", "O6 -1.997 -0.850 -0.517 -1.17 +2.29", "Ga7 0.298 -1.535 -2.579 +1.90 +0.53", "Ga8 0.238 1.743 -2.632 +1.93 +0.72", "O9 -2.525 1.741 -0.079 -1.29 +0.23", "O10 -1.618 -1.426 -3.293 -1.31 +0.41", "Ga11 0.425 -2.813 0.444 +1.91 +0.23", "O12 -0.070 -2.989 -1.331 -1.30 +0.17", "Ga13 0.388 3.014 0.445 +1.92 +0.18", "Ga14 -3.002 -1.333 -2.095 +1.91 +0.75", "O15 0.801 -1.406 3.552 -1.30 +0.17", "O16 0.802 1.638 3.538 -1.30 +0.20", "Ga17 -2.768 0.249 1.129 +1.99 +0.69", "O18 0.430 0.132 -3.860 -1.30 +0.56", "O19 -2.999 -1.388 2.351 -1.30 +0.74", "Ga20 -2.864 -3.061 1.257 +1.95 +0.84", "O21 -3.936 -2.877 -2.078 -1.28 +0.57"]}, "references": {"Be_Ga(-1)": "One Be lies on a 4-fold site of Ga, with 4 O at 1.65 to 1.83 Å. The site of Ga that holds Be is of kind 1 of 2, which has 4 O at 1.84 to 1.87 Å in the perfect crystal.", "S_O(0)": "One S lies 0.43 Å from a 3-fold site of O, with 3 Ga at 2.18 to 2.28 Å. The site of O that holds S is of kind 3 of 3, which has 3 Ga at 1.84 to 1.94 Å in the perfect crystal."}, "primitive_cell_Å": ["0.0000 3.0398 0.0000", "-1.3888 0.0000 5.6410", "6.1283 -1.5199 0.0022"], "supercell_matrix": [[-2, -2, -1], [-4, 1, 0], [1, -1, -2]], "nearest_image_Å": 12.6}, "run_times": ["r²SCAN relaxation in VASP, with core levels and a triplet's single point, 3 runs (170 atoms): 1,319 to 2,531 s each on 16 vCPUs (AMD EPYC).", "r²SCAN relaxation of the perfect cell in VASP, with core levels (170 atoms): 1,010 s on 16 vCPUs (AMD EPYC).", "r²SCAN single point in VASP, and its Bader charges in critic2, 4 runs (170 atoms): 604 to 1,461 s each on 16 vCPUs (AMD EPYC).", "r²SCAN single points without a core hole and with each, in VASP, from a semilocal warm-up, 4 runs (170 atoms): 945 to 1,488 s each on 16 vCPUs (AMD EPYC, Intel Xeon).", "HSE06 single point without a core hole, in VASP, from a semilocal warm-up, 4 runs (170 atoms): 2,408 to 3,185 s each on 16 vCPUs (AMD EPYC).", "HSE06 single point with a core hole, in VASP, from a semilocal warm-up, 8 runs (170 atoms): 2,647 to 3,815 s each on 16 vCPUs (AMD EPYC, Intel Xeon).", "PBEsol single points without a core hole and with each, in VASP, from a semilocal warm-up, 4 runs (170 atoms): 457 to 798 s each on 16 vCPUs (AMD EPYC).", "PBEsol single point without a core hole, in VASP, from a semilocal warm-up (170 atoms): 371 s on 16 vCPUs (AMD EPYC)."]}